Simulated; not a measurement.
{"formula": "Pb", "space_group": "Fm-3m", "property": "optical response and colour of a metal", "method": {"name": "r²SCAN", "program": "dft", "known_error": "In our tests on 21 metals, its reflectance near 633 nm missed the measured one by 4 percentage points in the median, but by 19 to 28 in copper, TiN and AuAl₂, and in an earlier test by 38 in VN."}, "notes": ["The spectrum is that of independent particles, without local fields or spin–orbit coupling. The free electrons' damping isn't calculated, but taken as 0.1 eV. The transitions between bands are smeared by 0.1 eV, and their lifetimes, which would smooth peaks and dips, are left out.", "A reflectance is a flat surface's at normal incidence, and the colour is that of its mirror reflection in daylight. They and ε are means over polarisations. The film is free-standing and has that mean ε, and the sunlight is AM1.5G. The sphere is far smaller than the wavelength, and a value for a range is a mean over photon energy.", "The lowest plasmon is taken as the first energy at which ε₁ rises through zero with an ε₂ under 2, or under 5 if that zero is sharp. The strongest peak of energy loss can lie far higher. Over 8 eV ε₁ often grazes zero, so the plasmon can be many eV wide, and another zero could have counted. Its energy hasn't been tested against measurement."], "values": {"unscreened_plasma_energy_of_free_electrons_eV": 9.43, "lowest_plasmon_eV": 12.53, "interband_onset_eV": 0.69, "reflectance_percent": {"450 nm": 71, "550 nm": 71, "633 nm": 68, "650 nm": 67}, "permittivity_at_633_nm": {"ε1": -12, "ε2": 29}, "interband_ε2": {"0.5 eV": 0.01, "0.75 eV": 2.2, "1 eV": 6.3, "1.25 eV": 7.2, "1.5 eV": 13, "2 eV": 28, "3 eV": 14, "5 eV": 1.7}, "plasmonic_quality_−ε1/ε2_at_633_nm": 0.41, "colour_CIELAB": {"L*": 87, "a*": 1, "b*": -2, "C*": 2}, "sunlight_absorbed_by_an_opaque_piece_percent": 23, "daylight_through_a_10_nm_film_percent": 14, "absorption_of_a_small_sphere_in_water_um2_per_um3": {"400 to 700 nm": 8.8, "700 to 1350 nm": 3.9}, "mean_interband_ε2_from_800_to_2500_nm": 5.7}, "structure": {"cell": {"a": 4.996}, "sites": [["Pb", "4a", 0, 0, 0]], "relaxed_in": "r²SCAN", "starting_structure": "a measured one from the Crystallography Open Database"}, "measured": ["The measured plasma energy is 7.36 eV, from a Drude fit to permittivity (assessed by Ordal et al., Applied Optics, 1985)."], "ground_state": {"method": "r²SCAN", "program": "dft", "energy_above_hull_meV_per_atom": 0, "magnetic_order": "none"}, "notes_on_the_results": {"notes": ["With the transitions between bands, the lowest plasmon lies at 12.53 eV, where the mean ε₁ rises through zero and ε₂, with the free electrons' part, is 0.42.", "Up to 8 eV, the mean ε₂ of the transitions between bands has a local peak of 28 at 1.9 eV. It first reaches 1 at 0.69 eV. A clear window, in which it stays under 1 just above the plasmon, is looked for only where the plasmon lies under 5 eV.", "Between 0.5 and 5 eV, a small sphere of it in water absorbs with its most prominent peak at 1.52 eV, where its cross-section for each volume is 8.5 μm² per μm³ and ε is −9.4 + 17i. By 5 eV that cross-section has risen further, to 64. The sphere's plasmon needs ε₁ near −3.5 and a small ε₂."]}, "run_times": {"this_property": ["r²SCAN single point with independent-particle optics (1 atom, 12×12×12 k-mesh, 10 empty bands): 5 s on 4 vCPUs (AMD EPYC)."]}}